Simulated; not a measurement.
{"formula": "CoSi", "space_group": "P2_13", "property": "the elastic constants, and the bulk, shear and Young's moduli", "method": {"name": "small strains, starting from the crystal as relaxed in LDA", "program": "our DFT code", "run_in": "LDA", "as_run": ["Our DFT code strained the relaxed crystal, in LDA."], "in_general": "The cell is strained slightly along each independent direction, its atoms are relaxed, and the elastic constants are read from the stresses, in the ground state's own method and magnetic order. The moduli are Hill's means for a dense polycrystal at 0 K. They say how a perfect crystal gives at first, and nothing of when it yields or breaks. Our DFT code, VASP or ABINIT gives the forces and stresses, and our own scripts fit the constants to them. Outside our DFT code they also relax the atoms, and they correct VASP's stress for its cutoff."}, "notes": ["Our DFT code strained the relaxed crystal, in LDA."], "values": {"bulk_modulus_in_GPa": 256, "shear_modulus_in_GPa": 133, "Young's_modulus_in_GPa": 341}, "structure": {"cell": {"a": 4.35}, "sites": [["Co", "4a", 0.1043, 0.1043, 0.1043], ["Si", "4a", 0.4069, 0.4069, 0.4069]], "relaxed_in": "LDA", "starting_structure": "a measured one from the Crystallography Open Database"}, "notes_on_the_results": {"notes": ["Elastic constants in GPa (atoms relaxed under strains of about 2%): C₁₁ = 427, C₁₂ = 170, C₄₄ = 136.", "A polycrystal, by Hill's mean: bulk modulus 256 GPa, shear modulus 133 GPa, Young's modulus 341 GPa, Poisson's ratio 0.28."]}, "run_times": {"this_calculation": ["Our DFT code, LDA relaxation in a fixed cell for the elastic constants, 2 runs (8 atoms, 16×16×16 k-mesh): 90 s (4 steps) and 3.4 min (5 steps) on 16 vCPUs."]}}